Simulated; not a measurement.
{"material": "amorphous SnO₂ on Ge", "family": "amorphous insulators on silicon, germanium and other cubic channels", "design": {"channel": "Ge", "host": "Sn", "guest": null, "share": 0.2, "nitrogen": 0}, "what": "one periodic stack of amorphous SnO₂ and Ge(001), with two interfaces", "formula": "Sn45Ge88O106", "method": "A stack is periodic, with two abrupt interfaces on Ge(001), and has no native oxide, interlayer, hydrogen or fixed charge. The insulator has just enough extra anions to take the electrons of the faces' cut bonds. The insulator was melted and quenched between the faces by the learned potential PET-MAD, with every mass set to 25 u, under restraints that keep the channel whole, its back bonds free of anions, the anions apart and the film unpolarised. Then r²SCAN relaxed it for up to about eight steps at one k-point, with the channel's inner planes held, and lined up the two sides by the potentials at their atoms. The insulator's edges are medians over 6 cells of the glass alone, which PET-MAD quenched and r²SCAN relaxed. They are from PBE0 with 1/ε∞ of exact exchange, in one snapshot of PET-MAD's zero-point and 300 K vibrations. The channel's edges are HSE06's at r²SCAN's lattice, with the valence edge raised as spin–orbit coupling raises r²SCAN's. The code is our DFT code, but for the channel's lattice and spin–orbit shift and the glass's ε∞, which are VASP's.", "check_against_measurements": {"summary": "This method failed its check, against internal photoemission from one group on 12 channels and photoemission from seven groups on silicon. Between channels, a change in the insulator's conduction edge over the channel's valence edge was 0.68 eV off (root mean square), where 0.5 was allowed and predicting no change gives 0.70. A change of insulator was 0.69 eV off for electrons, against 0.64, and 0.87 for holes, against 0.92. Without silica, both were about twice as far off as predicting no change. Against internal photoemission, the conduction edges of insulators other than silica lay 0.5 eV too low on silicon, on average, and 0.5 eV too high on germanium. Barriers for holes were 0.7 eV too high on average, and Al₂O₃'s and HfO₂'s on silicon 0.9 to 2.3 eV too high. Nine of the alloy channels weren't compared, SiGe among them. The channel's gap, which the barrier for electrons subtracts, is unchecked, as are the density, the permittivity and the bonds.", "properties": {}}, "caveats": ["The potential feels no long-range field, and it sets where the ions near the interface end up, and so the interface's dipole. Melting eight pairs again in r²SCAN moved their mean barriers by up to 0.7 eV, and the standard errors leave that out.", "A stack has a gap if r²SCAN gives it over 0.3 eV at its one k-point. The others are averaged in, and the mean is unsound if they are the majority.", "By our own rule, a cell is partly crystallised if its cations' strongest Bragg peak is over half a perfect crystal's. Glassy ones have 0.15 to 0.4 of it, and some lie between.", "The hybrid's gaps of these glasses can miss those of real films by about 2 eV either way. Silica's is 9.9 eV against a measured 8.9 (Afanas'ev and Stesmans, 2000)."], "this_stack": {"electron_barrier_ev": -1.029, "hole_barrier_ev": 3.3, "r2scan_gap_at_one_k_point_ev": 0.47}, "mean_of_all_stacks": {"electron_barrier_ev": null, "hole_barrier_ev": null, "percent_with_a_gap": 40.0}, "partly_crystallised": false, "strongest_bragg_peak_of_the_cations": 0.191, "mean_atom_of_the_channel_faces": {"bonds_to_insulator_anions": 2.25, "bonds_to_insulator_cations": 0.125, "bonds_along_the_face": 0.0, "share_with_under_four_bonds": 0.0}, "largest_force_left_ev_angstrom": 0.627, "quench_ps": 14.4, "structure_from_learned_potential": {"lattice_angstrom": [[11.361, 0.0, 0.0], [0.0, 11.361, 0.0], [0.0, 0.0, 32.736]], "sites_fractional": [["Ge", 0.0056, 0.9924, 0.4259], ["Ge", 0.2267, 0.3444, 0.4638], ["Ge", 0.97, 0.4718, 0.4285], ["Ge", 0.2773, 0.7625, 0.435], ["Ge", 0.4551, 0.997, 0.4327], ["Ge", 0.7671, 0.2604, 0.4396], ["Ge", 0.477, 0.4618, 0.4382], ["Ge", 0.7568, 0.7858, 0.4312], ["Ge", 0.1298, 0.3662, 0.3926], ["Ge", 0.3424, 0.1488, 0.3935], ["Ge", 0.1349, 0.8631, 0.388], ["Ge", 0.3841, 0.618, 0.393], ["Ge", 0.6231, 0.3629, 0.3938], ["Ge", 0.8776, 0.1329, 0.3908], ["Ge", 0.6086, 0.8903, 0.3904], ["Ge", 0.8659, 0.63, 0.3921], ["Ge", 0.0033, 0.2496, 0.3469], ["Ge", 0.2525, 0.0008, 0.347], ["Ge", 0.998, 0.7451, 0.3476], ["Ge", 0.2507, 0.5001, 0.3493], ["Ge", 0.4947, 0.2432, 0.3491], ["Ge", 0.7496, 0.004, 0.3483], ["Ge", 0.5008, 0.7479, 0.3479], ["Ge", 0.744, 0.4975, 0.3496], ["Ge", 0.125, 0.125, 0.3037], ["Ge", 0.375, 0.375, 0.3037], ["Ge", 0.125, 0.625, 0.3037], ["Ge", 0.375, 0.875, 0.3037], ["Ge", 0.625, 0.125, 0.3037], ["Ge", 0.875, 0.375, 0.3037], ["Ge", 0.625, 0.625, 0.3037], ["Ge", 0.875, 0.875, 0.3037], ["Ge", 0.0, 0.0, 0.2603], ["Ge", 0.25, 0.25, 0.2603], ["Ge", 0.0, 0.5, 0.2603], ["Ge", 0.25, 0.75, 0.2603], ["Ge", 0.5, 0.0, 0.2603], ["Ge", 0.75, 0.25, 0.2603], ["Ge", 0.5, 0.5, 0.2603], ["Ge", 0.75, 0.75, 0.2603], ["Ge", 0.125, 0.375, 0.2169], ["Ge", 0.375, 0.125, 0.2169], ["Ge", 0.125, 0.875, 0.2169], ["Ge", 0.375, 0.625, 0.2169], ["Ge", 0.625, 0.375, 0.2169], ["Ge", 0.875, 0.125, 0.2169], ["Ge", 0.625, 0.875, 0.2169], ["Ge", 0.875, 0.625, 0.2169], ["Ge", 0.0, 0.25, 0.1735], ["Ge", 0.25, 0.0, 0.1735], ["Ge", 0.0, 0.75, 0.1735], ["Ge", 0.25, 0.5, 0.1735], ["Ge", 0.5, 0.25, 0.1735], ["Ge", 0.75, 0.0, 0.1735], ["Ge", 0.5, 0.75, 0.1735], ["Ge", 0.75, 0.5, 0.1735], ["Ge", 0.125, 0.125, 0.1301], ["Ge", 0.375, 0.375, 0.1301], ["Ge", 0.125, 0.625, 0.1301], ["Ge", 0.375, 0.875, 0.1301], ["Ge", 0.625, 0.125, 0.1301], ["Ge", 0.875, 0.375, 0.1301], ["Ge", 0.625, 0.625, 0.1301], ["Ge", 0.875, 0.875, 0.1301], ["Ge", 0.0023, 0.9933, 0.0863], ["Ge", 0.2546, 0.2481, 0.0883], ["Ge", 0.9988, 0.5017, 0.0855], ["Ge", 0.2542, 0.7484, 0.0856], ["Ge", 0.4988, 0.9994, 0.0861], ["Ge", 0.755, 0.2507, 0.0862], ["Ge", 0.4976, 0.5003, 0.0839], ["Ge", 0.7468, 0.7583, 0.0858], ["Ge", 0.138, 0.3797, 0.0454], ["Ge", 0.399, 0.1482, 0.0448], ["Ge", 0.1285, 0.8689, 0.0424], ["Ge", 0.3699, 0.6238, 0.0372], ["Ge", 0.6255, 0.3694, 0.0431], ["Ge", 0.8897, 0.1312, 0.0441], ["Ge", 0.6213, 0.8795, 0.0391], ["Ge", 0.8719, 0.6322, 0.0444], ["Ge", 0.0411, 0.237, 0.0009], ["Ge", 0.2485, 0.0291, 0.0105], ["Ge", 0.0217, 0.7137, 0.9978], ["Ge", 0.2744, 0.4598, 0.9925], ["Ge", 0.5285, 0.2999, 0.9791], ["Ge", 0.7332, 0.0427, 0.0038], ["Ge", 0.5213, 0.7257, 0.9938], ["Ge", 0.7363, 0.5178, 0.002], ["O", 0.9429, 0.566, 0.7131], ["O", 0.4421, 0.727, 0.5953], ["O", 0.4995, 0.2739, 0.7968], ["O", 0.3751, 0.341, 0.4432], ["Sn", 0.0977, 0.1242, 0.5201], ["Sn", 0.9765, 0.2041, 0.8984], ["Sn", 0.8131, 0.1617, 0.5389], ["O", 0.4313, 0.0653, 0.8071], ["O", 0.202, 0.7401, 0.6763], ["O", 0.3092, 0.7272, 0.8258], ["O", 0.5569, 0.972, 0.9304], ["Sn", 0.0355, 0.7059, 0.6815], ["O", 0.8063, 0.5435, 0.5827], ["Sn", 0.2142, 0.6828, 0.8775], ["O", 0.4012, 0.5301, 0.6752], ["O", 0.2095, 0.1997, 0.4814], ["O", 0.6048, 0.3783, 0.9407], ["O", 0.2104, 0.861, 0.8918], ["O", 0.1151, 0.9835, 0.5612], ["O", 0.303, 0.9371, 0.972], ["O", 0.5405, 0.8466, 0.7915], ["O", 0.4323, 0.5071, 0.8011], ["Sn", 0.3811, 0.9329, 0.9197], ["O", 0.6036, 0.4229, 0.7321], ["Sn", 0.688, 0.1326, 0.6199], ["O", 0.0201, 0.3279, 0.6192], ["O", 0.8031, 0.2246, 0.9058], ["Sn", 0.4392, 0.1466, 0.7512], ["O", 0.5961, 0.161, 0.7257], ["O", 0.3518, 0.0893, 0.8905], ["O", 0.0889, 0.6046, 0.5623], ["O", 0.8594, 0.382, 0.4505], ["O", 0.7218, 0.5546, 0.7924], ["O", 0.6224, 0.6108, 0.9832], ["O", 0.6001, 0.9886, 0.6369], ["Sn", 0.3172, 0.6261, 0.7742], ["O", 0.5394, 0.4731, 0.5756], ["O", 0.8004, 0.4037, 0.6654], ["O", 0.2019, 0.1997, 0.5715], ["O", 0.1449, 0.1516, 0.8947], ["O", 0.4527, 0.8708, 0.8687], ["O", 0.8786, 0.7872, 0.868], ["Sn", 0.3921, 0.4832, 0.8608], ["Sn", 0.8824, 0.2438, 0.7992], ["Sn", 0.4164, 0.414, 0.5348], ["O", 0.8753, 0.9006, 0.4392], ["O", 0.9968, 0.2931, 0.9527], ["Sn", 0.3827, 0.8898, 0.8106], ["O", 0.5669, 0.4409, 0.858], ["Sn", 0.1746, 0.3618, 0.7346], ["Sn", 0.9774, 0.4188, 0.6689], ["O", 0.5281, 0.0366, 0.4781], ["O", 0.7224, 0.914, 0.7217], ["Sn", 0.2311, 0.0518, 0.6046], ["O", 0.3982, 0.0007, 0.5735], ["O", 0.2243, 0.1806, 0.6525], ["O", 0.3674, 0.8798, 0.4517], ["Sn", 0.277, 0.2306, 0.9267], ["Sn", 0.6788, 0.0934, 0.9176], ["Sn", 0.8392, 0.6538, 0.7536], ["O", 0.684, 0.6844, 0.7201], ["Sn", 0.0518, 0.4827, 0.8309], ["Sn", 0.5527, 0.5729, 0.702], ["O", 0.4234, 0.9723, 0.7321], ["O", 0.224, 0.391, 0.9462], ["O", 0.0307, 0.3551, 0.7881], ["O", 0.0697, 0.5801, 0.9723], ["Sn", 0.4737, 0.8835, 0.6194], ["O", 0.2169, 0.9706, 0.8104], ["O", 0.9384, 0.601, 0.8085], ["Sn", 0.8732, 0.8708, 0.923], ["Sn", 0.3073, 0.8642, 0.6987], ["O", 0.4212, 0.4113, 0.9969], ["O", 0.8077, 0.25, 0.7447], ["O", 0.9693, 0.0376, 0.7306], ["O", 0.2634, 0.686, 0.4815], ["O", 0.0052, 0.9189, 0.8154], ["Sn", 0.9406, 0.6456, 0.5906], ["O", 0.8065, 0.0142, 0.9552], ["O", 0.4376, 0.2477, 0.5399], ["O", 0.8511, 0.0816, 0.5997], ["O", 0.8177, 0.5094, 0.8866], ["O", 0.1653, 0.1447, 0.9812], ["O", 0.348, 0.5981, 0.903], ["O", 0.5089, 0.4917, 0.4897], ["O", 0.6499, 0.1566, 0.9772], ["Sn", 0.9711, 0.4935, 0.9285], ["Sn", 0.4976, 0.0911, 0.5328], ["O", 0.0122, 0.3788, 0.8807], ["Sn", 0.7006, 0.3677, 0.8899], ["O", 0.7479, 0.7709, 0.4843], ["O", 0.4238, 0.1999, 0.9578], ["Sn", 0.9035, 0.8467, 0.5004], ["O", 0.3471, 0.3149, 0.8735], ["O", 0.0631, 0.4788, 0.4721], ["O", 0.0145, 0.7288, 0.48], ["O", 0.9858, 0.7809, 0.7361], ["Sn", 0.6032, 0.4226, 0.7961], ["O", 0.2542, 0.8004, 0.7561], ["O", 0.6045, 0.2888, 0.6433], ["O", 0.3181, 0.4418, 0.5923], ["O", 0.7501, 0.3332, 0.8265], ["O", 0.9546, 0.7914, 0.6334], ["Sn", 0.0916, 0.9093, 0.7615], ["O", 0.9999, 0.8113, 0.9574], ["O", 0.4726, 0.7711, 0.944], ["O", 0.9059, 0.7955, 0.5599], ["O", 0.8906, 0.9983, 0.5304], ["O", 0.6292, 0.6833, 0.8631], ["Sn", 0.082, 0.1118, 0.6873], ["O", 0.9784, 0.1559, 0.839], ["Sn", 0.5729, 0.8355, 0.7326], ["O", 0.972, 0.005, 0.8978], ["O", 0.0596, 0.9991, 0.4763], ["O", 0.0151, 0.5734, 0.6406], ["O", 0.032, 0.2709, 0.71], ["Sn", 0.1154, 0.9934, 0.8607], ["O", 0.6141, 0.557, 0.644], ["Sn", 0.1933, 0.3325, 0.6176], ["O", 0.167, 0.4229, 0.6759], ["O", 0.7275, 0.9594, 0.8759], ["O", 0.4591, 0.6718, 0.7423], ["Sn", 0.4506, 0.1872, 0.8494], ["O", 0.8333, 0.4612, 0.965], ["O", 0.597, 0.2038, 0.8799], ["Sn", 0.6983, 0.4301, 0.6088], ["O", 0.6524, 0.0796, 0.5588], ["O", 0.1843, 0.9909, 0.7169], ["Sn", 0.6889, 0.2953, 0.6981], ["Sn", 0.6055, 0.8119, 0.901], ["O", 0.7438, 0.2773, 0.5816], ["O", 0.779, 0.1486, 0.675], ["O", 0.284, 0.2295, 0.7452], ["Sn", 0.829, 0.9204, 0.8259], ["O", 0.7958, 0.0682, 0.7935], ["O", 0.7265, 0.2019, 0.4867], ["O", 0.2551, 0.4392, 0.5077], ["O", 0.7847, 0.7755, 0.7955], ["Sn", 0.7876, 0.0676, 0.7302], ["O", 0.2207, 0.5263, 0.8379], ["O", 0.3186, 0.9437, 0.6428], ["Sn", 0.4423, 0.5638, 0.6177], ["O", 0.7348, 0.782, 0.9408], ["O", 0.9674, 0.2327, 0.5261], ["O", 0.0694, 0.0135, 0.6372], ["O", 0.476, 0.8046, 0.6792], ["Sn", 0.1231, 0.6117, 0.5045], ["Sn", 0.9553, 0.9424, 0.5933], ["O", 0.054, 0.6059, 0.8848], ["O", 0.1868, 0.5239, 0.7568], ["Sn", 0.7883, 0.6421, 0.8445]]}, "structure_after_r2scan": {"lattice_angstrom": [[11.361, 0.0, 0.0], [0.0, 11.361, 0.0], [0.0, 0.0, 32.736]], "sites_fractional": [["Ge", 0.9979, 0.9901, 0.4257], ["Ge", 0.2054, 0.3595, 0.4653], ["Ge", 0.9742, 0.462, 0.423], ["Ge", 0.2695, 0.76, 0.4356], ["Ge", 0.4555, 0.9893, 0.4341], ["Ge", 0.7643, 0.2644, 0.4394], ["Ge", 0.4639, 0.4678, 0.4387], ["Ge", 0.757, 0.7768, 0.4317], ["Ge", 0.1329, 0.3538, 0.3872], ["Ge", 0.3525, 0.1384, 0.3918], ["Ge", 0.1304, 0.8635, 0.3892], ["Ge", 0.377, 0.6204, 0.3928], ["Ge", 0.6165, 0.3672, 0.3958], ["Ge", 0.8726, 0.1328, 0.3914], ["Ge", 0.6099, 0.8846, 0.3906], ["Ge", 0.8672, 0.6259, 0.3905], ["Ge", 0.9967, 0.2457, 0.3452], ["Ge", 0.249, 0.9992, 0.3473], ["Ge", 0.9975, 0.7455, 0.347], ["Ge", 0.2483, 0.4991, 0.348], ["Ge", 0.4952, 0.2458, 0.349], ["Ge", 0.7479, 0.0023, 0.3484], ["Ge", 0.4979, 0.7472, 0.3478], ["Ge", 0.7414, 0.4951, 0.3492], ["Ge", 0.125, 0.125, 0.3037], ["Ge", 0.375, 0.375, 0.3037], ["Ge", 0.125, 0.625, 0.3037], ["Ge", 0.375, 0.875, 0.3037], ["Ge", 0.625, 0.125, 0.3037], ["Ge", 0.875, 0.375, 0.3037], ["Ge", 0.625, 0.625, 0.3037], ["Ge", 0.875, 0.875, 0.3037], ["Ge", 0.0, 0.0, 0.2603], ["Ge", 0.25, 0.25, 0.2603], ["Ge", 0.0, 0.5, 0.2603], ["Ge", 0.25, 0.75, 0.2603], ["Ge", 0.5, 0.0, 0.2603], ["Ge", 0.75, 0.25, 0.2603], ["Ge", 0.5, 0.5, 0.2603], ["Ge", 0.75, 0.75, 0.2603], ["Ge", 0.125, 0.375, 0.2169], ["Ge", 0.375, 0.125, 0.2169], ["Ge", 0.125, 0.875, 0.2169], ["Ge", 0.375, 0.625, 0.2169], ["Ge", 0.625, 0.375, 0.2169], ["Ge", 0.875, 0.125, 0.2169], ["Ge", 0.625, 0.875, 0.2169], ["Ge", 0.875, 0.625, 0.2169], ["Ge", 0.0, 0.25, 0.1735], ["Ge", 0.25, 0.0, 0.1735], ["Ge", 0.0, 0.75, 0.1735], ["Ge", 0.25, 0.5, 0.1735], ["Ge", 0.5, 0.25, 0.1735], ["Ge", 0.75, 0.0, 0.1735], ["Ge", 0.5, 0.75, 0.1735], ["Ge", 0.75, 0.5, 0.1735], ["Ge", 0.125, 0.125, 0.1301], ["Ge", 0.375, 0.375, 0.1301], ["Ge", 0.125, 0.625, 0.1301], ["Ge", 0.375, 0.875, 0.1301], ["Ge", 0.625, 0.125, 0.1301], ["Ge", 0.875, 0.375, 0.1301], ["Ge", 0.625, 0.625, 0.1301], ["Ge", 0.875, 0.875, 0.1301], ["Ge", 0.0003, 0.9944, 0.0885], ["Ge", 0.2576, 0.2433, 0.0881], ["Ge", 0.9994, 0.5013, 0.0869], ["Ge", 0.2534, 0.7516, 0.0873], ["Ge", 0.4966, 0.0012, 0.086], ["Ge", 0.749, 0.2532, 0.0856], ["Ge", 0.4979, 0.502, 0.0841], ["Ge", 0.7477, 0.7573, 0.0861], ["Ge", 0.1359, 0.3767, 0.0476], ["Ge", 0.4077, 0.155, 0.0424], ["Ge", 0.1309, 0.8779, 0.045], ["Ge", 0.369, 0.6299, 0.0399], ["Ge", 0.6265, 0.3784, 0.039], ["Ge", 0.8844, 0.126, 0.0462], ["Ge", 0.6202, 0.8776, 0.0399], ["Ge", 0.8772, 0.633, 0.0449], ["Ge", 0.0352, 0.2315, 0.006], ["Ge", 0.2519, 0.0338, 0.013], ["Ge", 0.0303, 0.7247, 0.0026], ["Ge", 0.2519, 0.4886, 0.9966], ["Ge", 0.5045, 0.3408, 0.9773], ["Ge", 0.7319, 0.0377, 0.0053], ["Ge", 0.5208, 0.7242, 0.9961], ["Ge", 0.7485, 0.5238, 0.9993], ["O", 0.9222, 0.5743, 0.7152], ["O", 0.4089, 0.7153, 0.6009], ["O", 0.468, 0.2791, 0.7995], ["O", 0.3458, 0.3615, 0.4398], ["Sn", 0.0763, 0.1267, 0.5197], ["Sn", 0.9585, 0.2031, 0.9013], ["Sn", 0.7896, 0.1583, 0.5399], ["O", 0.4212, 0.0676, 0.8111], ["O", 0.1714, 0.7545, 0.6736], ["O", 0.2852, 0.7371, 0.8256], ["O", 0.5372, 0.9773, 0.9339], ["Sn", 0.007, 0.7145, 0.6824], ["O", 0.7761, 0.551, 0.5856], ["Sn", 0.1826, 0.691, 0.8756], ["O", 0.3811, 0.4881, 0.6816], ["O", 0.1653, 0.2146, 0.4766], ["O", 0.6183, 0.387, 0.9434], ["O", 0.1865, 0.8666, 0.8899], ["O", 0.094, 0.9868, 0.5623], ["O", 0.2759, 0.936, 0.9716], ["O", 0.515, 0.8403, 0.7929], ["O", 0.404, 0.514, 0.8025], ["Sn", 0.3642, 0.9368, 0.9221], ["O", 0.5857, 0.4175, 0.7354], ["Sn", 0.6678, 0.1312, 0.6221], ["O", 0.9865, 0.3297, 0.6212], ["O", 0.7862, 0.2239, 0.9035], ["Sn", 0.432, 0.1448, 0.7543], ["O", 0.5918, 0.1592, 0.7314], ["O", 0.335, 0.096, 0.8945], ["O", 0.0582, 0.5723, 0.5604], ["O", 0.8684, 0.3785, 0.4495], ["O", 0.6955, 0.5586, 0.7937], ["O", 0.6227, 0.6098, 0.9857], ["O", 0.572, 0.9892, 0.6357], ["Sn", 0.2825, 0.6296, 0.7758], ["O", 0.5223, 0.465, 0.5798], ["O", 0.7832, 0.4076, 0.6684], ["O", 0.1806, 0.2018, 0.5673], ["O", 0.1251, 0.1473, 0.9002], ["O", 0.4337, 0.8719, 0.8718], ["O", 0.8556, 0.788, 0.8713], ["Sn", 0.3616, 0.4886, 0.8613], ["Sn", 0.8544, 0.2429, 0.8028], ["Sn", 0.4058, 0.4153, 0.5361], ["O", 0.8727, 0.8933, 0.4382], ["O", 0.9756, 0.2835, 0.9588], ["Sn", 0.3649, 0.896, 0.8146], ["O", 0.5369, 0.4426, 0.8606], ["Sn", 0.2319, 0.3854, 0.7111], ["Sn", 0.9636, 0.425, 0.673], ["O", 0.5196, 0.0298, 0.4807], ["O", 0.6974, 0.9153, 0.7222], ["Sn", 0.2093, 0.0573, 0.6051], ["O", 0.3716, 0.0023, 0.5732], ["O", 0.204, 0.1949, 0.6476], ["O", 0.3585, 0.8793, 0.4516], ["Sn", 0.2541, 0.2383, 0.9302], ["Sn", 0.6629, 0.0969, 0.922], ["Sn", 0.8185, 0.6634, 0.7564], ["O", 0.6587, 0.6852, 0.7226], ["Sn", 0.9982, 0.491, 0.8403], ["Sn", 0.53, 0.5668, 0.7075], ["O", 0.4054, 0.9729, 0.7345], ["O", 0.186, 0.4011, 0.9498], ["O", 0.9631, 0.3763, 0.7978], ["O", 0.1039, 0.59, 0.981], ["Sn", 0.4473, 0.878, 0.6209], ["O", 0.2, 0.9822, 0.8103], ["O", 0.9169, 0.6248, 0.8106], ["Sn", 0.8659, 0.8652, 0.9271], ["Sn", 0.2821, 0.8696, 0.7], ["O", 0.3991, 0.4576, 0.9789], ["O", 0.8045, 0.2474, 0.744], ["O", 0.9525, 0.0471, 0.7306], ["O", 0.2564, 0.6852, 0.4827], ["O", 0.9869, 0.918, 0.816], ["Sn", 0.9199, 0.6415, 0.5901], ["O", 0.803, 0.0136, 0.9558], ["O", 0.4108, 0.2468, 0.5278], ["O", 0.8247, 0.0721, 0.6], ["O", 0.8055, 0.4952, 0.8729], ["O", 0.1641, 0.151, 0.9842], ["O", 0.3122, 0.603, 0.9021], ["O", 0.4959, 0.4909, 0.4907], ["O", 0.6453, 0.1496, 0.9815], ["Sn", 0.0155, 0.4748, 0.9402], ["Sn", 0.4727, 0.0911, 0.5334], ["O", 0.0099, 0.3737, 0.8882], ["Sn", 0.6835, 0.3695, 0.8878], ["O", 0.7508, 0.7624, 0.4846], ["O", 0.4112, 0.2294, 0.9562], ["Sn", 0.9032, 0.8468, 0.4999], ["O", 0.3172, 0.3209, 0.8752], ["O", 0.0809, 0.4775, 0.4648], ["O", 0.0101, 0.7209, 0.481], ["O", 0.9545, 0.794, 0.7356], ["Sn", 0.5763, 0.4262, 0.799], ["O", 0.216, 0.7998, 0.7544], ["O", 0.5885, 0.2874, 0.6468], ["O", 0.3004, 0.4383, 0.5906], ["O", 0.7069, 0.3186, 0.8253], ["O", 0.9248, 0.7966, 0.6341], ["Sn", 0.0686, 0.9175, 0.7612], ["O", 0.9974, 0.7981, 0.957], ["O", 0.4628, 0.7694, 0.9472], ["O", 0.9154, 0.7928, 0.5588], ["O", 0.8656, 0.9941, 0.5301], ["O", 0.6069, 0.6846, 0.8689], ["Sn", 0.0684, 0.1276, 0.6886], ["O", 0.9677, 0.1586, 0.8407], ["Sn", 0.5485, 0.835, 0.7342], ["O", 0.9478, 0.0004, 0.8957], ["O", 0.0451, 0.9936, 0.4779], ["O", 0.9855, 0.5801, 0.6419], ["O", 0.0534, 0.296, 0.7097], ["Sn", 0.0944, 0.0018, 0.8599], ["O", 0.582, 0.552, 0.6489], ["Sn", 0.1565, 0.3384, 0.6093], ["O", 0.1566, 0.4444, 0.6606], ["O", 0.6987, 0.9647, 0.8772], ["O", 0.4248, 0.6711, 0.7409], ["Sn", 0.4303, 0.194, 0.8534], ["O", 0.8506, 0.501, 0.9582], ["O", 0.5744, 0.2083, 0.8853], ["Sn", 0.6803, 0.4281, 0.6126], ["O", 0.6266, 0.0884, 0.5598], ["O", 0.1675, 0.0033, 0.7179], ["Sn", 0.6785, 0.2942, 0.7011], ["Sn", 0.5909, 0.8191, 0.9049], ["O", 0.7277, 0.2764, 0.5843], ["O", 0.7605, 0.1451, 0.6758], ["O", 0.3029, 0.2382, 0.7305], ["Sn", 0.8122, 0.9244, 0.8309], ["O", 0.7806, 0.068, 0.7957], ["O", 0.717, 0.2076, 0.4861], ["O", 0.2434, 0.4444, 0.5108], ["O", 0.7558, 0.7862, 0.798], ["Sn", 0.7697, 0.0658, 0.732], ["O", 0.1758, 0.5444, 0.8332], ["O", 0.2969, 0.9493, 0.6436], ["Sn", 0.4149, 0.5496, 0.6224], ["O", 0.7202, 0.7893, 0.9446], ["O", 0.9445, 0.2297, 0.5295], ["O", 0.0493, 0.0236, 0.6385], ["O", 0.4495, 0.8072, 0.6804], ["Sn", 0.1187, 0.6058, 0.5062], ["Sn", 0.9386, 0.9419, 0.5953], ["O", 0.0345, 0.6026, 0.8935], ["O", 0.1856, 0.5167, 0.7461], ["Sn", 0.7601, 0.6482, 0.8452]]}, "definitions": "The barrier for holes is the channel's valence edge less the insulator's, and that for electrons is the insulator's conduction edge less the channel's. By our own rule, the glass's valence edge passes over one filled level for every 20 anions, which in oxides usually puts it 0.2 to 0.7 eV under the highest, and with nitrogen can put it further. Its conduction edge passes over up to as many empty levels that are spread over fewer than ten atoms.", "notes_on_the_results": {"why_null": "Most of this design's stacks have no gap, so charge can cross their interfaces and pin the line-up. The mean barriers are left null, as are those of each stack with no gap."}, "run_times": ["r²SCAN and HSE06 on the channel's crystal in our DFT code (8 atoms): 44 s on 16 vCPUs (Intel Xeon).", "melt, quench and vibrations of the glass with PET-MAD, 6 runs (111 atoms): 838 to 2,584 s each on 4 vCPUs (AMD EPYC, Intel Xeon).", "r²SCAN relaxation of the glass in our DFT code, 6 runs (111 atoms): 96 to 337 s each on 16 vCPUs (AMD EPYC).", "levels of the glass in our DFT code, once with HSE06 and twice with dielectric-dependent PBE0, 6 runs (111 atoms): 281 to 1,157 s each on 16 vCPUs (AMD EPYC, Intel Xeon).", "melt and quench of the insulator on the channel with PET-MAD, 10 runs (239 atoms): 594 to 1,712 s each on 16 vCPUs (AMD EPYC, Intel Xeon).", "r²SCAN relaxation of the stack in our DFT code, 10 runs (239 atoms): 266 to 668 s each on 16 vCPUs (AMD EPYC, Intel Xeon)."]}